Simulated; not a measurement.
{"formula": "CaP6N12H4", "space_group": "Cmce", "property": "shifts of the vibrations at Γ with pressure", "method": {"name": "harmonic modes at Γ, from force constants by perturbation theory in r²SCAN, in cells with 2% less and more volume, with the shape and atoms relaxed", "program": "The DFT code, with our own scripts for the modes and their slopes", "known_error": "In our tests on 14 insulators without moments, half of 62 measured slopes, all under 10 cm⁻¹ per GPa, were met within 0.4, and nine in ten within 1.1."}, "notes": ["A Grüneisen parameter is −d ln ν/d ln V, and a slope is that times the frequency over the bulk modulus, both at zero pressure and 0 K.", "In our tests, two codes' Grüneisen parameters differed by up to 0.15 for lines above 170 cm⁻¹, and mostly by up to 0.4 for those from 90 to 150, and none under 90 was compared. For a line near 90 cm⁻¹ that pressure softens fast, they were −5.9 and −4.4.", "Polar modes are taken at their transverse frequencies.", "The remaining notes are on the crystal's structure and ground state.", "The gap in r²SCAN is typically 20 to 30% too narrow, by our tests."], "values": {"highest_mode_slope_cm-1_per_GPa": -5.0, "highest_mode_gruneisen_parameter": -0.15, "least_gruneisen_parameter_of_modes_from_50_cm-1": null, "modes": [{"frequency_cm-1": 57, "symmetry": "B1g", "allowed_in": "Raman", "gruneisen_parameter": 3.4, "slope_cm-1_per_GPa": 1.9, "kinetic_energy_and_motion": "P 51%, N 47%"}, {"frequency_cm-1": 59, "symmetry": "Ag", "allowed_in": "Raman", "gruneisen_parameter": 3.0, "slope_cm-1_per_GPa": 1.8, "kinetic_energy_and_motion": "P 51%, N 47%"}, {"frequency_cm-1": 83, "symmetry": "B1u", "allowed_in": "infrared", "gruneisen_parameter": -0.1, "slope_cm-1_per_GPa": -0.1, "kinetic_energy_and_motion": "P 43%, N 38%, Ca 19%"}, {"frequency_cm-1": 84, "symmetry": "Au", "allowed_in": "neither Raman nor infrared", "gruneisen_parameter": 0.6, "slope_cm-1_per_GPa": 0.5, "kinetic_energy_and_motion": "P 42%, N 36%, Ca 21%"}, {"frequency_cm-1": 105, "symmetry": "B3g", "allowed_in": "Raman", "gruneisen_parameter": 2.1, "slope_cm-1_per_GPa": 2.1, "kinetic_energy_and_motion": "P 53%, N 45%"}, {"frequency_cm-1": 114, "symmetry": "B2u", "allowed_in": "infrared", "gruneisen_parameter": 0.1, "slope_cm-1_per_GPa": 0.1, "kinetic_energy_and_motion": "N 42%, P 41%, Ca 16%"}, {"frequency_cm-1": 115, "symmetry": "B2g", "allowed_in": "Raman", "gruneisen_parameter": 1.5, "slope_cm-1_per_GPa": 1.7, "kinetic_energy_and_motion": "P 53%, N 46%"}, {"frequency_cm-1": 118, "symmetry": "B3g", "allowed_in": "Raman", "gruneisen_parameter": 1.3, "slope_cm-1_per_GPa": 1.6, "kinetic_energy_and_motion": "P 53%, N 47%"}, {"frequency_cm-1": 152, "symmetry": "Ag", "allowed_in": "Raman", "gruneisen_parameter": 0.9, "slope_cm-1_per_GPa": 1.4, "kinetic_energy_and_motion": "P 51%, N 47%"}, {"frequency_cm-1": 153, "symmetry": "B2u", "allowed_in": "infrared", "gruneisen_parameter": 0.4, "slope_cm-1_per_GPa": 0.6, "kinetic_energy_and_motion": "N 44%, P 38%"}, {"frequency_cm-1": 167, "symmetry": "B3u", "allowed_in": "infrared", "gruneisen_parameter": 2.4, "slope_cm-1_per_GPa": 3.9, "kinetic_energy_and_motion": "Ca 71%, N 17%"}, {"frequency_cm-1": 172, "symmetry": "Au", "allowed_in": "neither Raman nor infrared", "gruneisen_parameter": 1.63, "slope_cm-1_per_GPa": 2.7, "kinetic_energy_and_motion": "Ca 47%, N 44%"}, {"frequency_cm-1": 174, "symmetry": "B1u", "allowed_in": "infrared", "gruneisen_parameter": 2.65, "slope_cm-1_per_GPa": 4.5, "kinetic_energy_and_motion": "Ca 76%, N 15%"}, {"frequency_cm-1": 174, "symmetry": "B2u", "allowed_in": "infrared", "gruneisen_parameter": 2.7, "slope_cm-1_per_GPa": 4.6, "kinetic_energy_and_motion": "Ca 77%"}, {"frequency_cm-1": 188, "symmetry": "Ag", "allowed_in": "Raman", "gruneisen_parameter": 0.83, "slope_cm-1_per_GPa": 1.5, "kinetic_energy_and_motion": "N 53%, P 42%"}, {"frequency_cm-1": 198, "symmetry": "B1g", "allowed_in": "Raman", "gruneisen_parameter": 0.39, "slope_cm-1_per_GPa": 0.8, "kinetic_energy_and_motion": "N 54%, P 44%"}, {"frequency_cm-1": 200, "symmetry": "B3u", "allowed_in": "infrared", "gruneisen_parameter": 0.54, "slope_cm-1_per_GPa": 1.1, "kinetic_energy_and_motion": "N 51%, P 35%"}, {"frequency_cm-1": 200, "symmetry": "B2g", "allowed_in": "Raman", "gruneisen_parameter": 1.53, "slope_cm-1_per_GPa": 3.0, "kinetic_energy_and_motion": "N 97%"}, {"frequency_cm-1": 204, "symmetry": "Au", "allowed_in": "neither Raman nor infrared", "gruneisen_parameter": 2.6, "slope_cm-1_per_GPa": 5.2, "kinetic_energy_and_motion": "N 65%, Ca 29%"}, {"frequency_cm-1": 240, "symmetry": "B1u", "allowed_in": "infrared", "gruneisen_parameter": 2.2, "slope_cm-1_per_GPa": 5.2, "kinetic_energy_and_motion": "Ca 81%"}, {"frequency_cm-1": 261, "symmetry": "B3u", "allowed_in": "infrared", "gruneisen_parameter": 0.98, "slope_cm-1_per_GPa": 2.5, "kinetic_energy_and_motion": "N 86%; shifts NH groups"}, {"frequency_cm-1": 265, "symmetry": "Au", "allowed_in": "neither Raman nor infrared", "gruneisen_parameter": 0.05, "slope_cm-1_per_GPa": 0.1, "kinetic_energy_and_motion": "N 70%, P 25%"}, {"frequency_cm-1": 266, "symmetry": "B1g", "allowed_in": "Raman", "gruneisen_parameter": 0.77, "slope_cm-1_per_GPa": 2.0, "kinetic_energy_and_motion": "N 91%; shifts NH groups"}, {"frequency_cm-1": 270, "symmetry": "B2g", "allowed_in": "Raman", "gruneisen_parameter": 0.12, "slope_cm-1_per_GPa": 0.3, "kinetic_energy_and_motion": "N 67%, P 27%"}, {"frequency_cm-1": 277, "symmetry": "B1u", "allowed_in": "infrared", "gruneisen_parameter": 0.8, "slope_cm-1_per_GPa": 2.2, "kinetic_energy_and_motion": "N 61%, H 23%"}, {"frequency_cm-1": 283, "symmetry": "B2u", "allowed_in": "infrared", "gruneisen_parameter": 1.59, "slope_cm-1_per_GPa": 4.4, "kinetic_energy_and_motion": "Ca 74%, N 18%"}, {"frequency_cm-1": 287, "symmetry": "B3g", "allowed_in": "Raman", "gruneisen_parameter": 0.88, "slope_cm-1_per_GPa": 2.5, "kinetic_energy_and_motion": "N 62%, H 27%"}, {"frequency_cm-1": 337, "symmetry": "B2u", "allowed_in": "infrared", "gruneisen_parameter": 1.26, "slope_cm-1_per_GPa": 4.2, "kinetic_energy_and_motion": "N 87%"}, {"frequency_cm-1": 338, "symmetry": "B1u", "allowed_in": "infrared", "gruneisen_parameter": 0.68, "slope_cm-1_per_GPa": 2.2, "kinetic_energy_and_motion": "N 77%, P 17%"}, {"frequency_cm-1": 339, "symmetry": "Ag", "allowed_in": "Raman", "gruneisen_parameter": 1.32, "slope_cm-1_per_GPa": 4.4, "kinetic_energy_and_motion": "N 88%"}, {"frequency_cm-1": 342, "symmetry": "B3g", "allowed_in": "Raman", "gruneisen_parameter": 0.76, "slope_cm-1_per_GPa": 2.5, "kinetic_energy_and_motion": "N 73%, P 18%"}, {"frequency_cm-1": 363, "symmetry": "B2u", "allowed_in": "infrared", "gruneisen_parameter": null, "slope_cm-1_per_GPa": null, "kinetic_energy_and_motion": "N 39%, H 37%, P 20%"}, {"frequency_cm-1": 367, "symmetry": "B1g", "allowed_in": "Raman", "gruneisen_parameter": 0.38, "slope_cm-1_per_GPa": 1.4, "kinetic_energy_and_motion": "N 76%, P 21%"}, {"frequency_cm-1": 368, "symmetry": "B3u", "allowed_in": "infrared", "gruneisen_parameter": 0.43, "slope_cm-1_per_GPa": 1.5, "kinetic_energy_and_motion": "N 77%, P 20%"}, {"frequency_cm-1": 369, "symmetry": "Ag", "allowed_in": "Raman", "gruneisen_parameter": null, "slope_cm-1_per_GPa": null, "kinetic_energy_and_motion": "H 51%, N 33%, P 17%"}, {"frequency_cm-1": 371, "symmetry": "B2g", "allowed_in": "Raman", "gruneisen_parameter": 0.61, "slope_cm-1_per_GPa": 2.2, "kinetic_energy_and_motion": "N 57%, P 37%"}, {"frequency_cm-1": 371, "symmetry": "Au", "allowed_in": "neither Raman nor infrared", "gruneisen_parameter": 0.65, "slope_cm-1_per_GPa": 2.4, "kinetic_energy_and_motion": "N 57%, P 36%"}, {"frequency_cm-1": 382, "symmetry": "B1u", "allowed_in": "infrared", "gruneisen_parameter": null, "slope_cm-1_per_GPa": null, "kinetic_energy_and_motion": "H 53%, N 34%; turns NH groups"}, {"frequency_cm-1": 389, "symmetry": "B3g", "allowed_in": "Raman", "gruneisen_parameter": null, "slope_cm-1_per_GPa": null, "kinetic_energy_and_motion": "H 54%, N 30%, P 15%; turns NH groups"}, {"frequency_cm-1": 403, "symmetry": "B2g", "allowed_in": "Raman", "gruneisen_parameter": 0.09, "slope_cm-1_per_GPa": 0.3, "kinetic_energy_and_motion": "P 57%, N 41%"}, {"frequency_cm-1": 408, "symmetry": "Au", "allowed_in": "neither Raman nor infrared", "gruneisen_parameter": 0.15, "slope_cm-1_per_GPa": 0.6, "kinetic_energy_and_motion": "P 52%, N 45%"}, {"frequency_cm-1": 412, "symmetry": "B1u", "allowed_in": "infrared", "gruneisen_parameter": 0.78, "slope_cm-1_per_GPa": 3.1, "kinetic_energy_and_motion": "N 74%"}, {"frequency_cm-1": 415, "symmetry": "B2u", "allowed_in": "infrared", "gruneisen_parameter": 1.19, "slope_cm-1_per_GPa": 4.8, "kinetic_energy_and_motion": "H 47%, N 42%"}, {"frequency_cm-1": 421, "symmetry": "Ag", "allowed_in": "Raman", "gruneisen_parameter": 0.87, "slope_cm-1_per_GPa": 3.6, "kinetic_energy_and_motion": "N 54%, H 33%"}, {"frequency_cm-1": 422, "symmetry": "B2u", "allowed_in": "infrared", "gruneisen_parameter": 1.14, "slope_cm-1_per_GPa": 4.7, "kinetic_energy_and_motion": "N 87%"}, {"frequency_cm-1": 423, "symmetry": "B3g", "allowed_in": "Raman", "gruneisen_parameter": 0.72, "slope_cm-1_per_GPa": 3.0, "kinetic_energy_and_motion": "N 88%"}, {"frequency_cm-1": 426, "symmetry": "B3u", "allowed_in": "infrared", "gruneisen_parameter": 0.47, "slope_cm-1_per_GPa": 1.9, "kinetic_energy_and_motion": "N 68%, P 23%"}, {"frequency_cm-1": 428, "symmetry": "B1g", "allowed_in": "Raman", "gruneisen_parameter": 0.27, "slope_cm-1_per_GPa": 1.1, "kinetic_energy_and_motion": "P 49%, N 48%"}, {"frequency_cm-1": 430, "symmetry": "Ag", "allowed_in": "Raman", "gruneisen_parameter": 1.08, "slope_cm-1_per_GPa": 4.5, "kinetic_energy_and_motion": "N 91%"}, {"frequency_cm-1": 440, "symmetry": "Au", "allowed_in": "neither Raman nor infrared", "gruneisen_parameter": 0.48, "slope_cm-1_per_GPa": 2.1, "kinetic_energy_and_motion": "N 71%, P 20%"}, {"frequency_cm-1": 442, "symmetry": "B3u", "allowed_in": "infrared", "gruneisen_parameter": 0.28, "slope_cm-1_per_GPa": 1.2, "kinetic_energy_and_motion": "P 51%, N 43%"}, {"frequency_cm-1": 445, "symmetry": "B1g", "allowed_in": "Raman", "gruneisen_parameter": 0.44, "slope_cm-1_per_GPa": 1.9, "kinetic_energy_and_motion": "N 66%, P 24%"}, {"frequency_cm-1": 448, "symmetry": "B2g", "allowed_in": "Raman", "gruneisen_parameter": 0.49, "slope_cm-1_per_GPa": 2.2, "kinetic_energy_and_motion": "N 78%"}, {"frequency_cm-1": 449, "symmetry": "B1u", "allowed_in": "infrared", "gruneisen_parameter": 1.06, "slope_cm-1_per_GPa": 4.7, "kinetic_energy_and_motion": "N 71%, P 21%"}, {"frequency_cm-1": 455, "symmetry": "B3g", "allowed_in": "Raman", "gruneisen_parameter": 0.94, "slope_cm-1_per_GPa": 4.2, "kinetic_energy_and_motion": "N 77%, P 18%"}, {"frequency_cm-1": 500, "symmetry": "B2u", "allowed_in": "infrared", "gruneisen_parameter": 0.73, "slope_cm-1_per_GPa": 3.6, "kinetic_energy_and_motion": "N 63%, P 35%"}, {"frequency_cm-1": 501, "symmetry": "Ag", "allowed_in": "Raman", "gruneisen_parameter": 0.73, "slope_cm-1_per_GPa": 3.6, "kinetic_energy_and_motion": "N 64%, P 34%"}, {"frequency_cm-1": 556, "symmetry": "B1u", "allowed_in": "infrared", "gruneisen_parameter": 0.26, "slope_cm-1_per_GPa": 1.4, "kinetic_energy_and_motion": "N 55%, P 44%"}, {"frequency_cm-1": 559, "symmetry": "B3g", "allowed_in": "Raman", "gruneisen_parameter": 0.3, "slope_cm-1_per_GPa": 1.7, "kinetic_energy_and_motion": "N 57%, P 42%"}, {"frequency_cm-1": 563, "symmetry": "B2u", "allowed_in": "infrared", "gruneisen_parameter": 0.47, "slope_cm-1_per_GPa": 2.6, "kinetic_energy_and_motion": "N 55%, P 43%"}, {"frequency_cm-1": 565, "symmetry": "Ag", "allowed_in": "Raman", "gruneisen_parameter": 0.48, "slope_cm-1_per_GPa": 2.7, "kinetic_energy_and_motion": "N 57%, P 41%"}, {"frequency_cm-1": 578, "symmetry": "B3u", "allowed_in": "infrared", "gruneisen_parameter": 0.5, "slope_cm-1_per_GPa": 2.8, "kinetic_energy_and_motion": "P 46%, N 39%, H 15%"}, {"frequency_cm-1": 580, "symmetry": "B1g", "allowed_in": "Raman", "gruneisen_parameter": 0.5, "slope_cm-1_per_GPa": 2.8, "kinetic_energy_and_motion": "P 45%, N 40%, H 15%"}, {"frequency_cm-1": 583, "symmetry": "Au", "allowed_in": "neither Raman nor infrared", "gruneisen_parameter": 0.52, "slope_cm-1_per_GPa": 2.9, "kinetic_energy_and_motion": "P 48%, N 43%"}, {"frequency_cm-1": 585, "symmetry": "B2g", "allowed_in": "Raman", "gruneisen_parameter": 0.51, "slope_cm-1_per_GPa": 2.9, "kinetic_energy_and_motion": "P 47%, N 45%"}, {"frequency_cm-1": 594, "symmetry": "B1u", "allowed_in": "infrared", "gruneisen_parameter": 0.51, "slope_cm-1_per_GPa": 3.0, "kinetic_energy_and_motion": "N 56%, P 43%"}, {"frequency_cm-1": 613, "symmetry": "B3g", "allowed_in": "Raman", "gruneisen_parameter": 0.3, "slope_cm-1_per_GPa": 1.8, "kinetic_energy_and_motion": "N 50%, P 49%"}, {"frequency_cm-1": 661, "symmetry": "B1g", "allowed_in": "Raman", "gruneisen_parameter": null, "slope_cm-1_per_GPa": null, "kinetic_energy_and_motion": "H 64%, N 28%; turns NH groups"}, {"frequency_cm-1": 661, "symmetry": "B3u", "allowed_in": "infrared", "gruneisen_parameter": null, "slope_cm-1_per_GPa": null, "kinetic_energy_and_motion": "H 65%, N 28%; turns NH groups"}, {"frequency_cm-1": 663, "symmetry": "Ag", "allowed_in": "Raman", "gruneisen_parameter": 0.66, "slope_cm-1_per_GPa": 4.3, "kinetic_energy_and_motion": "P 51%, N 49%"}, {"frequency_cm-1": 663, "symmetry": "B2u", "allowed_in": "infrared", "gruneisen_parameter": 0.67, "slope_cm-1_per_GPa": 4.3, "kinetic_energy_and_motion": "P 51%, N 49%"}, {"frequency_cm-1": 683, "symmetry": "B2g", "allowed_in": "Raman", "gruneisen_parameter": null, "slope_cm-1_per_GPa": null, "kinetic_energy_and_motion": "H 66%, N 25%; turns NH groups"}, {"frequency_cm-1": 683, "symmetry": "Au", "allowed_in": "neither Raman nor infrared", "gruneisen_parameter": null, "slope_cm-1_per_GPa": null, "kinetic_energy_and_motion": "H 66%, N 25%; turns NH groups"}, {"frequency_cm-1": 710, "symmetry": "B1u", "allowed_in": "infrared", "gruneisen_parameter": 0.46, "slope_cm-1_per_GPa": 3.2, "kinetic_energy_and_motion": "N 81%, P 16%"}, {"frequency_cm-1": 721, "symmetry": "B3g", "allowed_in": "Raman", "gruneisen_parameter": 0.54, "slope_cm-1_per_GPa": 3.8, "kinetic_energy_and_motion": "N 89%"}, {"frequency_cm-1": 729, "symmetry": "Ag", "allowed_in": "Raman", "gruneisen_parameter": 0.43, "slope_cm-1_per_GPa": 3.1, "kinetic_energy_and_motion": "N 91%; shifts NH groups"}, {"frequency_cm-1": 729, "symmetry": "B2u", "allowed_in": "infrared", "gruneisen_parameter": 0.46, "slope_cm-1_per_GPa": 3.2, "kinetic_energy_and_motion": "N 91%; shifts NH groups"}, {"frequency_cm-1": 775, "symmetry": "B2g", "allowed_in": "Raman", "gruneisen_parameter": 0.52, "slope_cm-1_per_GPa": 3.9, "kinetic_energy_and_motion": "N 47%, P 39%; stretches P–N"}, {"frequency_cm-1": 775, "symmetry": "Au", "allowed_in": "neither Raman nor infrared", "gruneisen_parameter": 0.52, "slope_cm-1_per_GPa": 4.0, "kinetic_energy_and_motion": "N 47%, P 40%; stretches P–N"}, {"frequency_cm-1": 776, "symmetry": "B1g", "allowed_in": "Raman", "gruneisen_parameter": 0.54, "slope_cm-1_per_GPa": 4.1, "kinetic_energy_and_motion": "N 53%, P 39%; stretches P–N"}, {"frequency_cm-1": 777, "symmetry": "B3u", "allowed_in": "infrared", "gruneisen_parameter": 0.54, "slope_cm-1_per_GPa": 4.1, "kinetic_energy_and_motion": "N 52%, P 40%; stretches P–N"}, {"frequency_cm-1": 798, "symmetry": "B1u", "allowed_in": "infrared", "gruneisen_parameter": 0.61, "slope_cm-1_per_GPa": 4.8, "kinetic_energy_and_motion": "N 52%, P 46%; stretches P–N"}, {"frequency_cm-1": 820, "symmetry": "B1u", "allowed_in": "infrared", "gruneisen_parameter": 0.67, "slope_cm-1_per_GPa": 5.4, "kinetic_energy_and_motion": "P 58%, N 41%; stretches P–N"}, {"frequency_cm-1": 821, "symmetry": "B3g", "allowed_in": "Raman", "gruneisen_parameter": 0.66, "slope_cm-1_per_GPa": 5.3, "kinetic_energy_and_motion": "P 59%, N 40%; stretches P–N"}, {"frequency_cm-1": 832, "symmetry": "B3u", "allowed_in": "infrared", "gruneisen_parameter": 0.92, "slope_cm-1_per_GPa": 7.5, "kinetic_energy_and_motion": "P 64%, N 36%; stretches P–N"}, {"frequency_cm-1": 832, "symmetry": "Au", "allowed_in": "neither Raman nor infrared", "gruneisen_parameter": 0.92, "slope_cm-1_per_GPa": 7.5, "kinetic_energy_and_motion": "P 64%, N 35%; stretches P–N"}, {"frequency_cm-1": 837, "symmetry": "B3g", "allowed_in": "Raman", "gruneisen_parameter": 0.71, "slope_cm-1_per_GPa": 5.8, "kinetic_energy_and_motion": "N 57%, P 41%; stretches P–N"}, {"frequency_cm-1": 843, "symmetry": "B1g", "allowed_in": "Raman", "gruneisen_parameter": 0.93, "slope_cm-1_per_GPa": 7.7, "kinetic_energy_and_motion": "P 64%, N 36%; stretches P–N"}, {"frequency_cm-1": 843, "symmetry": "B2g", "allowed_in": "Raman", "gruneisen_parameter": 0.93, "slope_cm-1_per_GPa": 7.7, "kinetic_energy_and_motion": "P 64%, N 35%; stretches P–N"}, {"frequency_cm-1": 844, "symmetry": "B2u", "allowed_in": "infrared", "gruneisen_parameter": 0.75, "slope_cm-1_per_GPa": 6.2, "kinetic_energy_and_motion": "P 63%, N 36%; stretches P–N"}, {"frequency_cm-1": 850, "symmetry": "Ag", "allowed_in": "Raman", "gruneisen_parameter": 0.7, "slope_cm-1_per_GPa": 5.8, "kinetic_energy_and_motion": "P 55%, N 44%; stretches P–N"}, {"frequency_cm-1": 861, "symmetry": "B1u", "allowed_in": "infrared", "gruneisen_parameter": 0.67, "slope_cm-1_per_GPa": 5.7, "kinetic_energy_and_motion": "P 67%, N 32%; stretches P–N"}, {"frequency_cm-1": 870, "symmetry": "B2u", "allowed_in": "infrared", "gruneisen_parameter": 0.58, "slope_cm-1_per_GPa": 4.9, "kinetic_energy_and_motion": "P 49%, N 47%; stretches P–N"}, {"frequency_cm-1": 879, "symmetry": "Ag", "allowed_in": "Raman", "gruneisen_parameter": 0.63, "slope_cm-1_per_GPa": 5.4, "kinetic_energy_and_motion": "P 56%, N 40%; stretches P–N"}, {"frequency_cm-1": 880, "symmetry": "B3g", "allowed_in": "Raman", "gruneisen_parameter": 0.64, "slope_cm-1_per_GPa": 5.5, "kinetic_energy_and_motion": "P 59%, N 38%; stretches P–N"}, {"frequency_cm-1": 910, "symmetry": "B1g", "allowed_in": "Raman", "gruneisen_parameter": 0.63, "slope_cm-1_per_GPa": 5.6, "kinetic_energy_and_motion": "N 63%, P 25%; shifts NH groups"}, {"frequency_cm-1": 910, "symmetry": "B3u", "allowed_in": "infrared", "gruneisen_parameter": 0.63, "slope_cm-1_per_GPa": 5.6, "kinetic_energy_and_motion": "N 63%, P 25%; shifts NH groups"}, {"frequency_cm-1": 913, "symmetry": "B2g", "allowed_in": "Raman", "gruneisen_parameter": 0.63, "slope_cm-1_per_GPa": 5.6, "kinetic_energy_and_motion": "N 64%, P 25%; shifts NH groups"}, {"frequency_cm-1": 914, "symmetry": "Au", "allowed_in": "neither Raman nor infrared", "gruneisen_parameter": 0.63, "slope_cm-1_per_GPa": 5.6, "kinetic_energy_and_motion": "N 64%, P 25%; shifts NH groups"}, {"frequency_cm-1": 940, "symmetry": "B1u", "allowed_in": "infrared", "gruneisen_parameter": 0.48, "slope_cm-1_per_GPa": 4.4, "kinetic_energy_and_motion": "N 66%, H 20%; shifts NH groups"}, {"frequency_cm-1": 1013, "symmetry": "B3g", "allowed_in": "Raman", "gruneisen_parameter": 0.41, "slope_cm-1_per_GPa": 4.0, "kinetic_energy_and_motion": "N 52%, P 26%, H 22%; shifts NH groups"}, {"frequency_cm-1": 1027, "symmetry": "B2u", "allowed_in": "infrared", "gruneisen_parameter": 0.43, "slope_cm-1_per_GPa": 4.3, "kinetic_energy_and_motion": "N 53%, P 27%, H 21%; shifts NH groups"}, {"frequency_cm-1": 1027, "symmetry": "Ag", "allowed_in": "Raman", "gruneisen_parameter": 0.43, "slope_cm-1_per_GPa": 4.3, "kinetic_energy_and_motion": "N 53%, P 27%, H 21%; shifts NH groups"}, {"frequency_cm-1": 1090, "symmetry": "Ag", "allowed_in": "Raman", "gruneisen_parameter": 0.68, "slope_cm-1_per_GPa": 7.2, "kinetic_energy_and_motion": "N 81%, P 19%; stretches P–N"}, {"frequency_cm-1": 1090, "symmetry": "B3g", "allowed_in": "Raman", "gruneisen_parameter": 0.68, "slope_cm-1_per_GPa": 7.2, "kinetic_energy_and_motion": "N 81%, P 19%; stretches P–N"}, {"frequency_cm-1": 1090, "symmetry": "B1u", "allowed_in": "infrared", "gruneisen_parameter": 0.68, "slope_cm-1_per_GPa": 7.2, "kinetic_energy_and_motion": "N 81%, P 19%; stretches P–N"}, {"frequency_cm-1": 1090, "symmetry": "B2u", "allowed_in": "infrared", "gruneisen_parameter": 0.68, "slope_cm-1_per_GPa": 7.2, "kinetic_energy_and_motion": "N 81%, P 19%; stretches P–N"}, {"frequency_cm-1": 1107, "symmetry": "B1g", "allowed_in": "Raman", "gruneisen_parameter": 0.61, "slope_cm-1_per_GPa": 6.6, "kinetic_energy_and_motion": "N 79%, P 21%; stretches P–N"}, {"frequency_cm-1": 1107, "symmetry": "B2g", "allowed_in": "Raman", "gruneisen_parameter": 0.61, "slope_cm-1_per_GPa": 6.6, "kinetic_energy_and_motion": "N 79%, P 21%; stretches P–N"}, {"frequency_cm-1": 1108, "symmetry": "B3u", "allowed_in": "infrared", "gruneisen_parameter": 0.62, "slope_cm-1_per_GPa": 6.7, "kinetic_energy_and_motion": "N 79%, P 21%; stretches P–N"}, {"frequency_cm-1": 1108, "symmetry": "Au", "allowed_in": "neither Raman nor infrared", "gruneisen_parameter": 0.62, "slope_cm-1_per_GPa": 6.7, "kinetic_energy_and_motion": "N 79%, P 21%; stretches P–N"}, {"frequency_cm-1": 1137, "symmetry": "B2u", "allowed_in": "infrared", "gruneisen_parameter": 0.08, "slope_cm-1_per_GPa": 0.9, "kinetic_energy_and_motion": "N 82%, P 18%; stretches P–N"}, {"frequency_cm-1": 1137, "symmetry": "Ag", "allowed_in": "Raman", "gruneisen_parameter": 0.08, "slope_cm-1_per_GPa": 0.9, "kinetic_energy_and_motion": "N 82%, P 18%; stretches P–N"}, {"frequency_cm-1": 1162, "symmetry": "B1g", "allowed_in": "Raman", "gruneisen_parameter": 0.44, "slope_cm-1_per_GPa": 5.0, "kinetic_energy_and_motion": "N 96%; stretches P–N"}, {"frequency_cm-1": 1163, "symmetry": "B2g", "allowed_in": "Raman", "gruneisen_parameter": 0.44, "slope_cm-1_per_GPa": 5.0, "kinetic_energy_and_motion": "N 95%; stretches P–N"}, {"frequency_cm-1": 1165, "symmetry": "B3u", "allowed_in": "infrared", "gruneisen_parameter": 0.45, "slope_cm-1_per_GPa": 5.1, "kinetic_energy_and_motion": "N 96%; stretches P–N"}, {"frequency_cm-1": 1165, "symmetry": "Au", "allowed_in": "neither Raman nor infrared", "gruneisen_parameter": 0.45, "slope_cm-1_per_GPa": 5.1, "kinetic_energy_and_motion": "N 96%; stretches P–N"}, {"frequency_cm-1": 1241, "symmetry": "B1u", "allowed_in": "infrared", "gruneisen_parameter": -0.18, "slope_cm-1_per_GPa": -2.2, "kinetic_energy_and_motion": "N 84%; stretches P–N"}, {"frequency_cm-1": 1250, "symmetry": "B3g", "allowed_in": "Raman", "gruneisen_parameter": -0.18, "slope_cm-1_per_GPa": -2.2, "kinetic_energy_and_motion": "N 77%; stretches P–N"}, {"frequency_cm-1": 1294, "symmetry": "B3u", "allowed_in": "infrared", "gruneisen_parameter": 0.06, "slope_cm-1_per_GPa": 0.7, "kinetic_energy_and_motion": "H 82%, N 17%; turns NH groups"}, {"frequency_cm-1": 1294, "symmetry": "B1g", "allowed_in": "Raman", "gruneisen_parameter": 0.06, "slope_cm-1_per_GPa": 0.7, "kinetic_energy_and_motion": "H 82%, N 17%; turns NH groups"}, {"frequency_cm-1": 1318, "symmetry": "Au", "allowed_in": "neither Raman nor infrared", "gruneisen_parameter": 0.12, "slope_cm-1_per_GPa": 1.5, "kinetic_energy_and_motion": "H 83%, N 16%; turns NH groups"}, {"frequency_cm-1": 1318, "symmetry": "B2g", "allowed_in": "Raman", "gruneisen_parameter": 0.12, "slope_cm-1_per_GPa": 1.5, "kinetic_energy_and_motion": "H 83%, N 16%; turns NH groups"}, {"frequency_cm-1": 1353, "symmetry": "B1u", "allowed_in": "infrared", "gruneisen_parameter": 0.03, "slope_cm-1_per_GPa": 0.4, "kinetic_energy_and_motion": "H 73%, N 21%; turns NH groups"}, {"frequency_cm-1": 1371, "symmetry": "B2u", "allowed_in": "infrared", "gruneisen_parameter": 0.06, "slope_cm-1_per_GPa": 0.8, "kinetic_energy_and_motion": "H 74%, N 22%; turns NH groups"}, {"frequency_cm-1": 1372, "symmetry": "Ag", "allowed_in": "Raman", "gruneisen_parameter": 0.06, "slope_cm-1_per_GPa": 0.8, "kinetic_energy_and_motion": "H 74%, N 22%; turns NH groups"}, {"frequency_cm-1": 1384, "symmetry": "B3g", "allowed_in": "Raman", "gruneisen_parameter": 0.03, "slope_cm-1_per_GPa": 0.4, "kinetic_energy_and_motion": "H 59%, N 31%; turns NH groups"}, {"frequency_cm-1": 3401, "symmetry": "B1g", "allowed_in": "Raman", "gruneisen_parameter": -0.18, "slope_cm-1_per_GPa": -6.0, "kinetic_energy_and_motion": "H 93%; stretches N–H"}, {"frequency_cm-1": 3401, "symmetry": "B3u", "allowed_in": "infrared", "gruneisen_parameter": -0.18, "slope_cm-1_per_GPa": -6.0, "kinetic_energy_and_motion": "H 93%; stretches N–H"}, {"frequency_cm-1": 3401, "symmetry": "B2g", "allowed_in": "Raman", "gruneisen_parameter": -0.18, "slope_cm-1_per_GPa": -6.0, "kinetic_energy_and_motion": "H 93%; stretches N–H"}, {"frequency_cm-1": 3401, "symmetry": "Au", "allowed_in": "neither Raman nor infrared", "gruneisen_parameter": -0.18, "slope_cm-1_per_GPa": -6.0, "kinetic_energy_and_motion": "H 93%; stretches N–H"}, {"frequency_cm-1": 3407, "symmetry": "B2u", "allowed_in": "infrared", "gruneisen_parameter": -0.16, "slope_cm-1_per_GPa": -5.3, "kinetic_energy_and_motion": "H 93%; stretches N–H"}, {"frequency_cm-1": 3407, "symmetry": "Ag", "allowed_in": "Raman", "gruneisen_parameter": -0.16, "slope_cm-1_per_GPa": -5.3, "kinetic_energy_and_motion": "H 93%; stretches N–H"}, {"frequency_cm-1": 3410, "symmetry": "B1u", "allowed_in": "infrared", "gruneisen_parameter": -0.15, "slope_cm-1_per_GPa": -5.1, "kinetic_energy_and_motion": "H 93%; stretches N–H"}, {"frequency_cm-1": 3412, "symmetry": "B3g", "allowed_in": "Raman", "gruneisen_parameter": -0.15, "slope_cm-1_per_GPa": -5.0, "kinetic_energy_and_motion": "H 93%; stretches N–H"}], "bulk_modulus_GPa": 102, "percent_change_of_axes_for_1_percent_of_volume": {"a": 0.29, "b": 0.25, "c": 0.46}}, "structure": {"cell": {"a": 8.618, "b": 4.91, "c": 22.331}, "sites": [["Ca", "4a", 0, 0, 0], ["P", "8f", 0, 0.0816, 0.2869], ["P", "16g", 0.164, 0.0051, 0.5936], ["N", "8f", 0, 0.0998, 0.4311], ["N", "8f", 0, 0.0968, 0.7725], ["N", "16g", 0.1501, 0.009, 0.3307], ["N", "16g", 0.1946, 0.185, 0.0728], ["H", "16g", 0.2548, 0.001, 0.6904]], "relaxed_in": "r²SCAN", "starting_structure": "a calculated one from the Materials Project"}, "ground_state": {"method": "r²SCAN", "program": "dft", "energy_above_hull_meV_per_atom": 0, "magnetic_order": "none"}, "notes_on_the_results": {"notes": ["The lines at 363, 369, 382, 389, 661, 661, 683 and 683 cm⁻¹ move too unevenly on the two sides to have a single slope. Squeezing and stretching give Grüneisen parameters of 1.46 and 0.83 at 363 cm⁻¹; 1.84 and 1.05 at 369 cm⁻¹; 1.59 and 0.67 at 382 cm⁻¹; 1.66 and 0.78 at 389 cm⁻¹; 0.81 and 0.45 at 661 cm⁻¹; 0.82 and 0.45 at 661 cm⁻¹; 0.88 and 0.52 at 683 cm⁻¹; 0.89 and 0.53 at 683 cm⁻¹. Any other figure for such a line is the mean of the two sides', and counts as no value.", "A separate calculation of its harmonic spectrum, by frozen waves, found no imaginary mode at its own wavevectors."]}, "run_times": {"this_property": ["r²SCAN relaxation in a fixed cell, 6 runs (46 atoms, 96 k-points): from 23 s (3 steps) to 47 s (7 steps) on 16 vCPUs (AMD EPYC), summing to 3.6 min.", "r²SCAN DFPT Γ-point phonons with their ground state, 3 runs (46 atoms, 25 k-points): 99 s to 2.4 min each on 16 vCPUs (Intel Xeon), summing to 6.3 min.", "Together these used 2.7 vCPU-hours."]}}